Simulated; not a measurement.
{"formula": "KVBr4", "space_group": "P-1", "property": "band gap", "method": {"name": "HSE06, without phonons or spin–orbit coupling", "program": "dft", "known_error": "In our tests on 44 magnetic insulators of 3d metals, HSE06 missed the measured gap, mostly an edge of absorption, by 0.7 eV on average, and was usually too wide."}, "notes": ["The least direct gap is taken within one spin.", "HSE06's band edges were sought on its k-mesh, at points where the ground state's bands lie at or near their edges, and where its own levels pointed to a narrower gap. So a place that symmetry doesn't fix is usually taken from those bands, and is only rough.", "HSE06 can hold up moments and open a false gap in a compound that is really a metal, as many with one d electron or a mixed valence are.", "Coordinates of k are in the reciprocal axes of the conventional cell.", "The remaining notes are on the crystal's structure and ground state.", "r²SCAN+U+rVV10 can choose the wrong magnetic order, or give one to a crystal that really has none.", "With a U, an order of the d orbitals can distort a crystal far more than it really does."], "caution": "The crystal's structure or ground state is in some doubt; see the notes after the results.", "structure": {"cell": {"a": 3.877, "b": 6.351, "c": 8.033, "alpha": 107.75, "beta": 90.2, "gamma": 106.91}, "sites": [["K", "1a", 0, 0, 0], ["V", "1f", 0.5, 0, 0.5], ["Br", "2i", 0.1221, 0.2369, 0.4234], ["Br", "2i", 0.3665, 0.7245, 0.192]], "relaxed_in": "r²SCAN+U+rVV10 (U = 1 eV on V)", "starting_structure": "a calculated one from the Alexandria database"}, "values": {"band_gap_eV": 2.41, "gap_type": "indirect", "valence_top_at": "Γ", "conduction_bottom_at": "near k = (0.33, 0.25, −0.42)", "least_direct_gap_eV": 2.46, "least_direct_gap_at": "Γ", "sizes_of_the_largest_moments_within_atomic_spheres_μB": {"V": 1.86}}, "ground_state": {"method": "r²SCAN+U+rVV10", "program": "dft", "energy_above_hull_meV_per_atom": 51, "band_gap_eV": 1.13, "magnetic_order": "ferromagnetic", "kind_of_order_is_decided_in_this_method": false}, "notes_on_the_results": {"notes": ["Both edges belong to the majority spin.", "The remaining notes are on the crystal's structure and ground state.", "The crystal's relaxation began in space group C2/m with 6 atoms in the primitive cell, and didn't keep that symmetry.", "The magnetic order is undecided, since the lowest states are too close to rank with confidence.", "The gap depends on the order: in r²SCAN+U+rVV10 and on the same k-points, another state, with opposed spins and no net moment, has a gap that is 0.08 eV wider."]}, "run_times": {"this_property": ["HSE06 single point with band energies (6 atoms, 48 k-points, bands at 4 k-points, spin-polarised): 37 s on 16 vCPUs (Intel Xeon)."]}}